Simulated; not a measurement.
{"material": "amorphous SiO₂/largely crystalline HfO₂ with an oxide layer of 75% Yb and 25% Ba", "family": "dipole layers between amorphous silica and largely crystalline hafnia", "design": {"dopant": "Ba", "codopant": "Yb", "share": 75}, "added_cations_1e14_per_cm2": {"Ba": 1.81, "Yb": 5.44}, "method": "Learned potentials made this structure. NEP89 quenched the two films, and PET-MAD relaxed them, and then, with every mass set to 25 u, melted the middle of the stack at 5000 K, held it at 3200 K for 4.5 ps, cooled it to 1400 K in 9 ps and then to 100 K, and relaxed it. r²SCAN in VASP at 420 eV (PAW, Γ point, dipole correction) then relaxed it for up to 12 steps, towards 0.12 eV/Å. Atoms tagged 0 stayed where the potentials put them, and those tagged 2 moved as one body. A threshold shift is the vacuum step of a blank, which is the same stack with a layer of HfO₂, less this stack's. The learned potential is poor for open 4f shells, so it melted Lu in place of Yb, and only the DFT relaxation tells the two apart. There Yb is trivalent, with its 4f electrons held in the core, so their levels are left out of the gap. Our DFT code has no PAW file of Eu, Gd or Yb with 4f in the core, so VASP calculated these cells. The undoped ones are our DFT code's.", "check_against_measurements": "This method missed its check: for six elements, differences between mean shifts were 0.32 V off, where 0.25 was allowed and predicting no change gives 0.44. That supports a large change's direction, and not its size. The other quantities are unchecked. No measured shift was compared for Ba. No measured shift was compared for Yb.", "limits": "There is no silicon channel, gate metal or fixed charge, and the layer was put at the interface by hand. The potentials have no explicit long-range electrostatics. PET-MAD's energies favour large dipoles more than r²SCAN's do, so it probably exaggerates differences between layers. The slab's free faces can set its gap. The melt's height is fixed by an assumed volume for each oxide, which the added thickness mostly repeats.", "note": "This is one small glass. Its step scatters from glass to glass by 0.6 to 1.2 V, depending on the layer, so only the mean of many is a prediction. A state's shares are of its weight inside VASP's PAW spheres, and another division would give other shares.", "zero_of_the_shifts": "The blank only adds HfO₂ to HfO₂, which should shift nothing, yet its vacuum step lies 0.26 ± 0.05 V from that of the stack with no layer, for an unknown cause. So the zero of these shifts is unsure by about that much, and those from the blank were mostly more negative than the measured ones.", "threshold_shift_of_all_cells_V": {"mean": -0.688, "standard_error": 0.084, "cells": 128, "mean_from_the_stack_with_no_layer": -0.423}, "r2SCAN": {"vacuum_step_hafnia_less_silica_eV": -0.708, "slab_gap_eV": 4.295, "highest_filled_state_shares": {"Si": 0.0, "O": 0.93, "Hf": 0.07, "Yb": 0.0, "Ba": 0.0}, "lowest_empty_state_shares": {"Si": 0.0, "O": 0.16, "Hf": 0.83, "Yb": 0.01, "Ba": 0.0}, "threshold_shift_V": -1.144, "largest_force_left_eV_per_angstrom": 0.553, "dopants": {"Ba": {"effective_coordination_number": 5.73, "oxygen_bond_angstrom": 2.729, "share_of_its_oxygens_on_Si": 0.8, "share_of_its_oxygens_on_Hf": 0.2}, "Yb": {"effective_coordination_number": 5.81, "oxygen_bond_angstrom": 2.239, "share_of_its_oxygens_on_Si": 0.5, "share_of_its_oxygens_on_Hf": 0.59}}, "Si_O_Si_bridges": 41, "oxygens_on_one_Si": 15, "O_O_bonds": 0}, "structure_from_the_learned_potentials": {"cell_angstrom": [10.5, 10.5, 29.0], "elements": "Si Si Si O O O O O Si O O O O O O O O O Si O Si O O O Si O O O O O Si O Si O O Si Si O Si Si Si O O O Si O O O Si O O Si O Si Si O O O O O O O O Si O O O Si Si O Si Si Hf O O Hf Hf O Hf O O O O O O Hf O Hf O Hf Hf O O Hf Hf O O O O Hf O O Hf O O O O Hf Hf Hf O Hf O O O O O Hf O O O O O Hf O Hf Hf O Hf O O O Hf O Hf O O O O O Hf O O O O Yb O Ba Yb Yb O O Ba O Yb O O O Yb O O O Yb", "tags": "1010001100100101101101001010101101011000111101100110110100011001010110001221222122211212222212121222111211211122111121211121212211112222212111211111111111111111111", "positions_angstrom": [[5.323, 9.415, 10.538], [5.356, 6.507, 5.75], [5.545, 1.574, 9.079], [4.18, 5.397, 5.589], [1.628, 4.806, 5.517], [1.114, 8.47, 7.684], [4.892, 2.427, 10.285], [5.653, 4.444, 11.913], [8.049, 5.33, 5.962], [6.78, 2.412, 8.414], [1.836, 10.421, 15.843], [6.089, 2.103, 5.898], [2.906, 4.525, 7.813], [7.9, 8.548, 13.902], [0.042, 10.028, 5.885], [8.241, 2.371, 12.259], [3.813, 6.197, 13.011], [6.75, 5.894, 5.156], [2.866, 5.612, 9.058], [5.978, 9.341, 12.028], [1.043, 8.726, 6.092], [5.569, 8.069, 9.642], [2.514, 9.02, 5.532], [9.442, 9.755, 8.218], [0.724, 1.733, 9.333], [4.476, 9.098, 7.436], [3.699, 9.545, 10.489], [7.927, 3.803, 6.47], [10.153, 8.795, 15.861], [8.487, 1.21, 6.667], [9.749, 2.386, 11.802], [1.991, 0.907, 9.887], [0.017, 8.71, 8.842], [0.0, 3.952, 11.572], [3.513, 2.834, 5.876], [1.232, 8.969, 16.228], [9.928, 2.065, 15.37], [0.571, 7.324, 5.431], [4.574, 1.642, 6.249], [4.758, 7.742, 8.27], [4.953, 2.957, 11.801], [0.301, 1.882, 12.908], [5.995, 0.164, 9.743], [5.378, 1.948, 12.926], [0.358, 5.767, 5.87], [9.959, 1.593, 10.369], [0.866, 9.12, 10.184], [5.62, 6.753, 7.332], [9.351, 6.058, 8.396], [1.426, 5.684, 9.885], [9.339, 4.885, 9.508], [4.083, 9.208, 5.855], [3.91, 5.434, 10.29], [0.326, 4.498, 10.051], [9.804, 0.37, 7.089], [9.621, 7.422, 9.219], [4.896, 7.964, 5.131], [0.142, 5.61, 7.491], [4.504, 1.344, 7.854], [0.919, 2.846, 15.267], [3.408, 3.649, 12.144], [0.369, 1.413, 7.794], [4.37, 0.25, 5.431], [4.185, 5.199, 11.871], [9.456, 5.36, 5.135], [2.184, 7.805, 15.623], [3.315, 7.041, 8.436], [2.166, 10.031, 10.751], [6.428, 9.106, 13.628], [8.207, 6.273, 7.282], [3.06, 4.377, 6.19], [7.349, 2.369, 6.878], [4.731, 3.851, 16.574], [9.861, 5.118, 23.813], [6.365, 7.925, 23.868], [7.836, 9.923, 19.752], [1.115, 9.076, 23.437], [9.863, 10.368, 23.814], [8.112, 3.826, 23.442], [3.706, 2.344, 15.717], [1.113, 7.606, 22.047], [1.112, 5.082, 21.855], [2.862, 5.119, 23.809], [7.698, 8.071, 17.299], [6.517, 0.034, 14.501], [2.863, 1.243, 22.339], [2.781, 3.607, 20.042], [8.115, 9.075, 23.442], [6.36, 2.676, 23.869], [6.362, 1.239, 22.344], [1.112, 3.826, 23.437], [8.111, 2.355, 22.055], [2.91, 6.192, 20.132], [2.864, 6.493, 22.339], [8.187, 4.733, 19.857], [4.621, 10.332, 21.856], [6.431, 8.62, 19.66], [2.864, 7.929, 23.864], [4.618, 5.083, 21.857], [4.613, 3.826, 23.439], [2.61, 8.908, 19.935], [1.309, 6.155, 18.026], [0.882, 9.849, 19.765], [8.114, 7.606, 22.053], [6.551, 2.782, 16.361], [4.876, 5.289, 18.175], [8.112, 5.079, 21.859], [2.822, 7.524, 18.582], [6.208, 7.138, 18.402], [1.086, 4.998, 16.174], [4.616, 7.607, 22.051], [9.861, 1.24, 22.342], [10.152, 1.464, 16.865], [1.041, 3.574, 17.878], [7.678, 0.372, 17.902], [7.794, 5.732, 18.145], [8.112, 10.33, 21.859], [7.873, 4.527, 16.453], [6.362, 5.116, 23.816], [10.034, 3.674, 20.101], [9.618, 8.901, 19.422], [1.088, 3.292, 9.322], [1.111, 10.332, 21.855], [10.146, 2.198, 18.761], [9.866, 7.928, 23.865], [6.594, 2.055, 18.487], [4.617, 9.076, 23.44], [1.111, 2.355, 22.048], [1.261, 4.816, 19.709], [1.227, 8.757, 17.866], [9.652, 5.579, 16.426], [9.808, 6.182, 20.029], [6.364, 6.49, 22.343], [4.614, 2.357, 22.05], [9.862, 6.491, 22.341], [6.364, 10.366, 23.818], [2.864, 10.369, 23.808], [4.676, 2.685, 18.297], [2.861, 2.679, 23.863], [6.554, 0.973, 20.18], [4.632, 4.354, 19.884], [6.514, 3.516, 19.955], [9.863, 2.678, 23.866], [9.723, 0.869, 20.2], [6.123, 5.264, 15.755], [7.229, 2.007, 14.079], [8.354, 3.225, 18.184], [3.76, 0.189, 14.117], [2.087, 1.754, 16.916], [9.636, 7.204, 18.005], [6.383, 6.068, 20.229], [4.468, 7.763, 17.492], [10.209, 9.365, 13.096], [1.421, 1.009, 18.845], [4.034, 6.817, 15.095], [3.154, 5.039, 16.03], [1.994, 10.109, 12.317], [1.027, 5.324, 14.257], [1.508, 3.644, 13.269], [9.111, 0.822, 14.68], [5.176, 8.39, 14.331], [8.849, 3.28, 15.119], [8.148, 9.678, 15.998]]}, "structure_after_r2SCAN": {"cell_angstrom": [10.5, 10.5, 29.0], "elements": "Si Si Si O O O O O Si O O O O O O O O O Si O Si O O O Si O O O O O Si O Si O O Si Si O Si Si Si O O O Si O O O Si O O Si O Si Si O O O O O O O O Si O O O Si Si O Si Si Hf O O Hf Hf O Hf O O O O O O Hf O Hf O Hf Hf O O Hf Hf O O O O Hf O O Hf O O O O Hf Hf Hf O Hf O O O O O Hf O O O O O Hf O Hf Hf O Hf O O O Hf O Hf O O O O O Hf O O O O Yb O Ba Yb Yb O O Ba O Yb O O O Yb O O O Yb", "tags": "1010001100100101101101001010101101011000111101100110110100011001010110001221222122211212222212121222111211211122111121211121212211112222212111211111111111111111111", "positions_angstrom": [[5.21, 9.44, 10.596], [5.356, 6.507, 5.75], [5.52, 1.611, 9.069], [4.18, 5.397, 5.589], [1.628, 4.806, 5.517], [1.114, 8.47, 7.684], [4.826, 2.61, 10.105], [5.347, 4.29, 12.139], [8.049, 5.33, 5.962], [6.78, 2.412, 8.414], [1.578, 10.658, 15.861], [6.089, 2.103, 5.898], [2.906, 4.525, 7.813], [7.649, 8.371, 13.953], [0.042, 10.028, 5.885], [8.069, 2.528, 12.029], [3.176, 5.841, 13.015], [6.75, 5.894, 5.156], [2.859, 5.615, 9.052], [5.985, 9.272, 11.992], [1.043, 8.726, 6.092], [5.472, 8.127, 9.657], [2.514, 9.02, 5.532], [9.442, 9.755, 8.218], [0.722, 1.716, 9.364], [4.476, 9.098, 7.436], [3.588, 9.55, 10.785], [7.927, 3.803, 6.47], [9.893, 8.869, 15.592], [8.487, 1.21, 6.667], [9.629, 2.488, 11.819], [1.951, 0.824, 9.914], [0.017, 8.71, 8.842], [0.024, 3.94, 11.559], [3.513, 2.834, 5.876], [0.948, 9.172, 15.968], [9.612, 2.044, 14.753], [0.571, 7.324, 5.431], [4.574, 1.642, 6.249], [4.758, 7.742, 8.27], [4.673, 2.832, 11.679], [-0.039, 2.178, 13.216], [5.841, 0.222, 9.819], [5.061, 1.626, 12.605], [0.358, 5.767, 5.87], [10.031, 1.597, 10.486], [0.852, 9.008, 10.186], [5.62, 6.753, 7.332], [9.351, 6.058, 8.396], [1.42, 5.675, 9.871], [9.352, 4.879, 9.5], [4.083, 9.208, 5.855], [3.903, 5.448, 10.293], [0.341, 4.466, 10.05], [9.804, 0.37, 7.089], [9.601, 7.425, 9.206], [4.896, 7.964, 5.131], [0.142, 5.61, 7.491], [4.504, 1.344, 7.854], [0.465, 3.071, 15.247], [3.121, 3.484, 11.867], [0.369, 1.413, 7.794], [4.37, 0.25, 5.431], [3.9, 5.036, 11.856], [9.456, 5.36, 5.135], [1.871, 8.195, 15.044], [3.315, 7.041, 8.436], [2.002, 9.995, 10.875], [6.203, 8.955, 13.6], [8.207, 6.273, 7.282], [3.06, 4.377, 6.19], [7.349, 2.369, 6.878], [4.161, 3.85, 16.028], [9.154, 4.864, 23.391], [5.657, 7.671, 23.446], [7.257, 9.794, 19.317], [0.407, 8.822, 23.015], [9.156, 10.114, 23.392], [7.404, 3.571, 23.02], [3.012, 2.669, 14.888], [0.406, 7.352, 21.625], [0.404, 4.828, 21.433], [2.154, 4.864, 23.387], [7.179, 8.248, 17.17], [6.18, -0.116, 14.462], [2.156, 0.988, 21.917], [2.09, 3.391, 19.417], [7.407, 8.821, 23.02], [5.652, 2.421, 23.447], [5.654, 0.985, 21.922], [0.405, 3.572, 23.015], [7.403, 2.1, 21.633], [2.271, 5.906, 19.771], [2.156, 6.238, 21.917], [7.466, 4.544, 19.425], [3.914, 10.077, 21.434], [5.811, 8.499, 19.389], [2.156, 7.674, 23.442], [3.911, 4.828, 21.435], [3.906, 3.572, 23.017], [1.947, 8.663, 19.752], [0.612, 6.114, 17.764], [0.297, 9.734, 19.365], [7.406, 7.351, 21.631], [5.935, 2.726, 15.875], [4.25, 5.121, 17.733], [7.404, 4.825, 21.437], [2.234, 7.365, 18.368], [5.646, 7.096, 18.068], [0.363, 5.008, 15.943], [3.908, 7.352, 21.629], [9.153, 0.986, 21.92], [9.593, 1.358, 16.304], [0.166, 3.518, 17.609], [7.384, 0.517, 17.62], [7.156, 5.681, 17.747], [7.404, 10.076, 21.437], [7.285, 4.439, 16.018], [5.655, 4.862, 23.394], [9.241, 3.414, 19.678], [9.096, 8.749, 19.069], [1.094, 3.272, 9.294], [0.404, 10.077, 21.433], [9.313, 1.946, 18.233], [9.158, 7.673, 23.443], [5.88, 1.936, 18.028], [3.909, 8.822, 23.018], [0.403, 2.101, 21.626], [0.468, 4.589, 19.332], [0.918, 8.725, 17.54], [8.96, 5.629, 16.033], [9.091, 5.95, 19.658], [5.657, 6.235, 21.921], [3.906, 2.102, 21.627], [9.154, 6.237, 21.918], [5.656, 10.112, 23.396], [2.157, 10.114, 23.385], [3.903, 2.413, 17.563], [2.153, 2.424, 23.441], [5.87, 0.791, 19.686], [3.869, 4.264, 19.445], [5.722, 3.353, 19.438], [9.156, 2.423, 23.444], [9.044, 0.671, 19.798], [5.536, 5.263, 15.381], [6.915, 1.847, 13.716], [7.615, 3.182, 17.734], [3.424, 0.092, 14.03], [1.706, 2.002, 16.858], [8.955, 7.067, 17.729], [5.678, 5.899, 19.81], [3.853, 7.638, 17.207], [10.187, 7.89, 13.13], [0.701, 0.944, 18.467], [3.56, 6.861, 14.962], [2.46, 5.062, 15.745], [1.549, 10.052, 12.391], [0.43, 5.517, 14.056], [1.605, 3.819, 13.524], [8.686, 0.746, 14.154], [4.87, 8.182, 14.076], [8.372, 3.22, 14.777], [8.002, 9.849, 15.724]]}, "run_times": ["melt and quench of 2 cells with the learned potential PET-MAD, 64 runs (163 atoms): 3,443 to 9,035 s each on 4 vCPUs (AMD EPYC, Intel Xeon).", "r²SCAN relaxation in VASP, 128 runs (163 atoms): 1,469 to 5,126 s each on 16 vCPUs (AMD EPYC, Intel Xeon).", "HSE06 single point in VASP, 4 runs (163 atoms): 1,320 to 2,649 s each on 16 vCPUs (AMD EPYC, Intel Xeon)."]}